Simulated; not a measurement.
{"material": "amorphous Si₄₂B₂₁Al₂₀P₁₇ oxide", "family": "silicate glasses and oxynitrides", "design": {"base": "Si", "second": "Al", "second_percent": 20, "third": "P", "third_percent": 17, "fourth": "B", "fourth_percent": 21, "nitrogen": 0}, "nominal_atomic_percent": {"Al": 6.94, "B": 7.29, "O": 65.28, "P": 5.9, "Si": 14.58}, "method": "One cell of this glass, which learned potentials quenched from the melt and DFT then relaxed. One cell's values scatter about the glass's. Springs kept the hot anions from pairing. So fast a quench leaves more disorder than a real glass has, and the composition may really crystallise or unmix. VASP then calculated the cells in r²SCAN+rVV10 at one k-point, without spin. A cell counts as relaxed if no force is over 0.15 eV/Å. A learned potential proposes how the ions follow a strain or a field, and directions in which it slides are pinned. That can leave one cell's modulus a fifth too high. The moduli are Voigt's averages, an upper bound. Neighbours are counted within 1.32 times the cation's usual distance to its three nearest anions, and their means are over the cations. The mean bond length averages each kind of bond's median. The formation energy is from the elements' crystals and molecules, whose runs had their own cutoff and k-meshes, with no correction. The electrons' responses are plain r²SCAN's. The spectrum is of independent electrons on a finer mesh, with the empty bands raised by HSE06's shift. Tauc's line is fitted where α is 30,000 to 200,000 per cm, and no gap is given where it ends well below the cells' lowest transitions. The index is at 633 nm, from ε∞ in a finite field, with that spectrum's dispersion.", "check_against_measurements": {"summary": "Against measurements on dense films and bulk glasses of oxides and oxynitrides, this method's mean error, and its root-mean-square error in a change, were: density 1% low and 5% (45 cases); Young's modulus 18% low and 21% (29 cases); index 1% high and 3% (34 cases); dielectric constant κ 3% low and 37% (76 cases); Tauc gap 13% low and 23% (31 cases, and 1 with no value). Over amorphous materials of all sorts, they were 1% high and 2% for 50 bond lengths, and 1% high and 13% for 53 coordination numbers. No formation energy or thermal conductivity was compared.", "properties": {"density": {"bar": "met", "least_change_taken_as_resolved": "12%"}, "Young's modulus": {"bar": "missed, with an error in a change of 21% (23% among films), against a bar of 11% and 64% for predicting no change", "least_change_taken_as_resolved": "26%"}, "refractive index": {"bar": "missed, with an error in a change of 4.1% among films, against a bar of 3.5% and 19% for predicting no change", "least_change_taken_as_resolved": "7%"}, "dielectric constant κ": {"bar": "missed, with an error in a change of 37% (45% among films), against a bar of 15% and 90% for predicting no change", "least_change_taken_as_resolved": "57%"}, "Tauc gap": {"bar": "missed, with an error in a change of 23%, against a bar of 9% and 39% for predicting no change", "least_change_taken_as_resolved": "26%"}, "mean bond length": {"bar": "missed, with an error in a change of 2.7% among films, against a bar of 2% and 22% for predicting no change", "least_change_taken_as_resolved": "4%"}, "mean coordination number": {"bar": "missed, with an error in a change of 13% (15% among films), against a bar of 10% and 69% for predicting no change", "least_change_taken_as_resolved": "17%"}}}, "atoms_in_the_cell": {"Al": 7, "B": 7, "O": 66, "P": 6, "Si": 15}, "density_g_per_cm3": 2.216, "youngs_modulus_gpa": 44.799, "mean_coordination": 3.829, "mean_bond_length_angstrom": 1.592, "formation_energy_ev_per_atom": -2.791, "static_dielectric_constant": 3.951, "refractive_index": 1.473, "tauc_gap_ev": 7.535, "bulk_modulus_gpa": 20.086, "shear_modulus_gpa": 19.853, "electronic_dielectric_constant": 2.146, "hse06_gap_between_levels_at_gamma_ev": 6.019, "failures": [], "structure_from_the_learned_potential": {"cubic_cell_side_angstrom": 11.317, "positions_angstrom": {"Al": [[1.657, 1.617, 7.064], [9.74, 5.823, 8.48], [1.361, 9.894, 7.674], [1.987, 7.807, 1.916], [5.683, 1.0, 4.961], [7.391, 0.35, 0.701], [1.32, 5.362, 11.263]], "B": [[0.677, 9.824, 0.144], [10.116, 4.421, 1.299], [3.865, 6.607, 0.468], [4.583, 7.372, 2.609], [5.047, 9.959, 9.044], [2.075, 6.272, 6.086], [1.755, 3.306, 2.386]], "O": [[9.247, 5.11, 2.292], [5.535, 8.737, 9.397], [10.709, 4.521, 9.004], [1.042, 4.097, 3.162], [5.63, 5.716, 5.864], [10.251, 7.441, 9.085], [8.437, 0.995, 1.888], [1.861, 4.487, 9.865], [4.278, 4.097, 7.415], [5.028, 4.467, 3.68], [8.065, 5.446, 8.824], [6.984, 3.866, 2.118], [11.131, 5.059, 0.779], [10.027, 3.027, 1.386], [0.874, 6.777, 6.524], [4.057, 6.793, 10.461], [3.404, 1.742, 7.218], [9.723, 0.905, 5.904], [4.95, 10.433, 7.769], [10.906, 10.388, 4.459], [3.477, 8.096, 2.782], [2.513, 2.201, 2.736], [4.867, 6.797, 1.369], [5.548, 2.357, 6.134], [0.842, 11.112, 10.978], [9.584, 6.185, 6.803], [4.632, 3.217, 1.388], [5.839, 10.956, 1.108], [7.496, 5.314, 4.076], [7.983, 2.062, 9.3], [11.193, 9.617, 6.795], [2.59, 6.317, 0.922], [4.842, 8.59, 6.022], [8.702, 3.078, 3.645], [1.157, 8.755, 8.95], [4.609, 10.829, 10.011], [1.003, 1.092, 5.551], [10.947, 9.089, 10.838], [5.512, 7.089, 3.592], [2.045, 3.541, 1.018], [5.364, 6.34, 8.297], [1.44, 9.247, 1.076], [10.644, 1.392, 3.412], [6.097, 1.577, 11.008], [2.199, 5.71, 4.844], [5.622, 1.857, 3.436], [4.529, 11.079, 5.408], [8.51, 4.957, 11.267], [6.674, 6.563, 10.522], [10.171, 0.44, 9.244], [0.882, 6.939, 10.563], [0.885, 6.873, 2.852], [5.359, 2.233, 8.633], [1.11, 3.136, 7.596], [8.901, 9.752, 5.843], [8.028, 11.064, 10.535], [1.251, 0.28, 8.322], [6.421, 4.106, 10.119], [3.141, 6.352, 6.916], [10.416, 7.998, 5.016], [2.77, 9.907, 6.707], [10.887, 5.488, 4.632], [3.535, 1.089, 0.4], [8.06, 11.275, 7.802], [7.241, 0.354, 5.247], [0.581, 2.252, 9.983]], "P": [[4.301, 9.9, 6.384], [7.524, 5.268, 10.233], [0.132, 7.995, 9.826], [10.375, 9.419, 5.545], [4.63, 2.608, 7.302], [8.136, 4.388, 3.032]], "Si": [[0.944, 5.592, 3.782], [0.736, 3.656, 9.075], [9.46, 2.041, 2.531], [0.371, 0.701, 9.708], [6.517, 2.543, 9.735], [8.406, 11.306, 6.222], [5.863, 5.712, 4.301], [4.591, 5.694, 7.076], [3.252, 2.402, 1.266], [4.931, 0.357, 0.003], [5.411, 7.157, 9.658], [8.576, 0.512, 9.24], [10.725, 6.556, 5.815], [5.536, 3.269, 2.725], [10.953, 0.718, 4.848]]}}, "structure_relaxed_by_dft": {"cubic_cell_side_angstrom": 11.304, "positions_angstrom": {"Al": [[1.665, 1.61, 7.058], [9.73, 5.83, 8.476], [1.36, 9.883, 7.662], [1.985, 7.799, 1.936], [5.671, 0.997, 4.942], [7.368, 0.329, 0.71], [1.33, 5.342, 11.257]], "B": [[0.701, 9.81, 0.146], [10.097, 4.43, 1.287], [3.862, 6.596, 0.486], [4.59, 7.371, 2.624], [5.047, 9.946, 9.018], [2.063, 6.239, 6.081], [1.711, 3.305, 2.359]], "O": [[9.23, 5.115, 2.291], [5.521, 8.729, 9.405], [10.694, 4.521, 8.986], [0.999, 4.09, 3.139], [5.629, 5.696, 5.872], [10.253, 7.433, 9.084], [8.423, 0.991, 1.883], [1.869, 4.486, 9.838], [4.297, 4.08, 7.431], [5.025, 4.477, 3.673], [8.062, 5.446, 8.835], [6.978, 3.867, 2.116], [11.109, 5.068, 0.76], [10.01, 3.032, 1.38], [0.86, 6.759, 6.511], [4.049, 6.784, 10.464], [3.404, 1.74, 7.251], [9.727, 0.906, 5.896], [4.963, 10.397, 7.731], [10.893, 10.376, 4.455], [3.479, 8.093, 2.791], [2.467, 2.186, 2.695], [4.868, 6.787, 1.382], [5.522, 2.347, 6.113], [0.854, 11.102, 10.964], [9.554, 6.192, 6.801], [4.609, 3.231, 1.387], [5.804, 10.94, 1.102], [7.497, 5.301, 4.084], [8.001, 2.071, 9.317], [11.187, 9.599, 6.784], [2.585, 6.306, 0.941], [4.792, 8.56, 5.988], [8.699, 3.08, 3.642], [1.171, 8.74, 8.934], [4.61, 10.839, 9.966], [1.025, 1.086, 5.536], [10.963, 9.067, 10.82], [5.53, 7.091, 3.601], [2.028, 3.566, 0.989], [5.353, 6.332, 8.301], [1.461, 9.235, 1.08], [10.643, 1.396, 3.4], [6.092, 1.578, 11.0], [2.179, 5.66, 4.844], [5.603, 1.859, 3.421], [4.527, 11.052, 5.382], [8.492, 4.935, 11.27], [6.669, 6.553, 10.524], [10.168, 0.431, 9.242], [0.906, 6.919, 10.538], [0.88, 6.872, 2.87], [5.396, 2.214, 8.607], [1.1, 3.127, 7.578], [8.894, 9.75, 5.845], [8.007, 11.044, 10.525], [1.248, 0.279, 8.308], [6.413, 4.105, 10.11], [3.128, 6.314, 6.914], [10.397, 7.996, 5.011], [2.769, 9.914, 6.702], [10.847, 5.473, 4.628], [3.518, 1.112, 0.362], [8.055, 11.284, 7.796], [7.232, 0.368, 5.242], [0.583, 2.256, 9.973]], "P": [[4.29, 9.881, 6.359], [7.515, 5.261, 10.235], [0.158, 7.976, 9.813], [10.361, 9.414, 5.542], [4.636, 2.593, 7.302], [8.129, 4.384, 3.03]], "Si": [[0.922, 5.575, 3.779], [0.736, 3.656, 9.057], [9.449, 2.037, 2.523], [0.379, 0.704, 9.696], [6.525, 2.541, 9.731], [8.399, 0.004, 6.217], [5.867, 5.712, 4.309], [4.585, 5.678, 7.082], [3.228, 2.417, 1.241], [4.913, 0.363, 11.292], [5.404, 7.149, 9.661], [8.572, 0.513, 9.24], [10.693, 6.55, 5.805], [5.525, 3.276, 2.716], [10.956, 0.722, 4.836]]}}, "run_times": ["melt and quench on the learned potential PET-MAD-S 1.6 (with VASP's single points, to correct its pressure), 6 runs (97 to 101 atoms): 5,599 to 6,544 s each on 4 vCPUs (AMD EPYC).", "r²SCAN+rVV10 relaxation in VASP, 6 runs (97 to 101 atoms): 221 to 1,245 s each on 16 vCPUs (AMD EPYC).", "r²SCAN response to a field in VASP, 4 runs (97 to 101 atoms): 844 to 1,898 s each on 16 vCPUs (AMD EPYC, Intel Xeon).", "r²SCAN+rVV10 force constants in VASP, 4 runs (97 to 101 atoms): 592 to 820 s each on 16 vCPUs (AMD EPYC, Intel Xeon).", "r²SCAN+rVV10 elastic constants in VASP, 6 runs (97 to 101 atoms): 474 to 1,150 s each on 16 vCPUs (AMD EPYC).", "HSE06 levels in VASP, 4 runs (97 to 101 atoms): 59 to 183 s each on 16 vCPUs (AMD EPYC).", "r²SCAN optical spectrum in VASP, 4 runs (97 to 101 atoms): 344 to 690 s each on 16 vCPUs (AMD EPYC).", "r²SCAN response to a field in VASP (again, by damped steps, as the Born charges had missed their sum rule), 3 runs (97 to 101 atoms): 1,078 to 2,713 s each on 16 vCPUs (AMD EPYC, Intel Xeon)."]}